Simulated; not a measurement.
{"formula": "InAlN2", "space_group": "Pmc2_1", "property": "effective masses", "method": {"name": "r²SCAN without spin–orbit coupling or phonons, as the bare bands' conductivity masses, averaged over each edge's carriers at 300 K", "program": "The DFT code and BoltzTraP2 26.3.1", "known_error": "In our tests against HSE06 with spin–orbit coupling, r²SCAN's mean masses were 8% off for the electrons of 12 semiconductors and 13% off for the holes of nine, which were mostly too light."}, "notes": ["A carrier's mass is the harmonic mean over directions.", "The distance to the next band is the least at one k-point, among the states within 0.1 eV of the edge.", "The remaining notes are on the crystal's structure and ground state.", "The gap in r²SCAN is typically 20 to 30% too narrow, by our tests."], "structure": {"cell": {"a": 3.294, "b": 5.771, "c": 5.372}, "sites": [["In", "2a", 0, 0.176, 0], ["Al", "2b", 0.5, 0.3394, 0.4984], ["N", "2a", 0, 0.1893, 0.5937], ["N", "2b", 0.5, 0.3659, 0.1484]], "relaxed_in": "r²SCAN", "starting_structure": "an ordered model of a disordered alloy, made by putting other elements into a structure from the Materials Project or the Crystallography Open Database and relaxing it with the learned potential PET-OMat"}, "values": {"electron_mass_mₑ": 0.21, "electron_masses_by_direction_mₑ": {"along a": 0.21, "along c": 0.21, "along b": 0.22}, "electron_density_of_states_mass_mₑ": 0.2, "effective_density_of_conduction_states_at_300_K_per_cm3": 2.3e+18, "conduction_bottom_at": "Γ", "distance_to_the_next_conduction_band_eV": 2.48, "hole_mass_mₑ": 1.1, "hole_masses_by_direction_mₑ": {"along a": 0.44, "along c": 3.2, "along b": 5.0}, "hole_density_of_states_mass_mₑ": 2.0, "effective_density_of_valence_states_at_300_K_per_cm3": 7e+19, "valence_top_at": "Γ", "distance_to_the_next_valence_band_eV": 0.15}, "ground_state": {"method": "r²SCAN", "program": "dft", "energy_above_hull_meV_per_atom": 39, "magnetic_order": "none"}, "notes_on_the_results": {"notes": ["The remaining notes are on the crystal's structure and ground state.", "Another structure of this formula, one from the Materials Project in space group Pna2_1, lies 26 meV per atom below the crystal."]}, "run_times": {"this_property": ["r²SCAN single point with band energies, 4 runs (8 atoms, 90 k-points): from 5 s (bands at 4 k-points) to 10 s (bands at 256 k-points) on 4 vCPUs (AMD EPYC), summing to 35 s.", "r²SCAN single point with band energies, 2 runs (8 atoms, 90 k-points, bands at 320 k-points): 6 to 7 s each on 16 vCPUs (AMD EPYC).", "BoltzTraP2, band interpolation and Boltzmann transport (8 atoms, 5 bands, 559 irreducible k-points): 33 s on 4 vCPUs (Intel Xeon).", "Together these used 8.0 vCPU-minutes."]}}